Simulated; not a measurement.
{"formula": "CuTiF6", "space_group": "C2/c", "property": "altermagnetism and spin splitting", "method": {"name": "r²SCAN+U (U = 3 eV on Cu and 1.4 eV on Ti)", "program": "dft", "known_error": "Its classing of a given order agreed with a second analysis for all 137 antiferromagnets in our tests, so it is as sure as the calculated order and structure."}, "notes": ["These values belong to the calculated collinear order, which may well not be the real one, and another order would have others.", "The remaining notes are on the crystal's structure and ground state.", "In our tests on five chlorides and bromides, the gap in r²SCAN with a U was up to 1.5 eV too narrow. We have tested no fluoride, whose gap may be several eV too narrow.", "r²SCAN+U can choose the wrong magnetic order, or give one to a crystal that really has none.", "With a U, an order of the d orbitals can distort a crystal far more than it really does."], "caution": "The crystal's structure or ground state is in some doubt; see the notes after the results.", "structure": {"cell": {"a": 4.934, "b": 8.538, "c": 9.231, "beta": 93.14}, "sites": [["Cu", "4e", 0, 0.3416, 0.25], ["Ti", "4a", 0, 0, 0], ["F", "8f", 0.1392, 0.1594, 0.1193], ["F", "8f", 0.1858, 0.1507, 0.6223], ["F", "8f", 0.2006, 0.4864, 0.1141]], "relaxed_in": "r²SCAN+U (U = 3 eV on Cu and 1.4 eV on Ti)", "starting_structure": "a calculated one from the Alexandria database"}, "values": {"is_altermagnet": false, "largest_spin_moment_within_a_sphere_μB": 0.83}, "ground_state": {"method": "r²SCAN+U", "program": "dft", "energy_above_hull_meV_per_atom": 9, "magnetic_order": "antiferromagnetic"}, "notes_on_the_results": {"notes": ["In the calculated order, spins are parallel out to 4.93 Å, and opposed in all of the Cu–Cu pairs at 5.35 Å and in all at 5.58 Å. The real crystal's pattern can be another.", "It isn't an altermagnet, since an inversion takes one spin's atoms to the other's, which makes the two spins' bands the same at every k-point. None of the orders that were searched is one.", "The remaining notes are on the crystal's structure and ground state.", "The crystal's relaxation began in space group P-31c with 16 atoms in the primitive cell, and didn't keep that symmetry.", "The crystal lies 9 meV per atom above another structure of this formula, one built by analogy in space group P-1."]}}